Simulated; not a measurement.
{"formula": "SrCr(PO4)2", "space_group": "P-1", "property": "band gap", "method": {"name": "HSE06, without phonons or spin–orbit coupling", "program": "dft", "known_error": "In our tests on 44 magnetic insulators of 3d metals, HSE06 missed the measured gap, mostly an edge of absorption, by 0.7 eV on average, and was usually too wide."}, "notes": ["The least direct gap is taken within one spin.", "HSE06's band edges were sought on its k-mesh, at points where the ground state's bands lie at or near their edges, and where its own levels pointed to a narrower gap. So a place that symmetry doesn't fix is usually taken from those bands, and is only rough.", "HSE06 can hold up moments and open a false gap in a compound that is really a metal, as many with one d electron or a mixed valence are.", "Coordinates of k are in the reciprocal axes of the conventional cell.", "The remaining notes are on the crystal's structure and ground state.", "r²SCAN+U can choose the wrong magnetic order, or give one to a crystal that really has none."], "caution": "The crystal's structure or ground state is in some doubt; see the notes after the results.", "values": {"band_gap_eV": 1.78, "gap_type": "indirect, but nearly direct", "valence_top_at": "zone-boundary point k = (0, 0.5, −0.5)", "conduction_bottom_at": "Γ", "least_direct_gap_eV": 1.79, "least_direct_gap_at": "near k = (0.03, −0.32, 0.45)", "sizes_of_the_largest_moments_within_atomic_spheres_μB": {"Cr": 1.72}}, "structure": {"cell": {"a": 5.378, "b": 6.86, "c": 9.006, "alpha": 107.98, "beta": 99.97, "gamma": 99.22}, "sites": [["Sr", "2i", 0.2164, 0.248, 0.4608], ["Cr", "2i", 0.1446, 0.8474, 0.0709], ["P", "2i", 0.1116, 0.5397, 0.2575], ["P", "2i", 0.3663, 0.0423, 0.8073], ["O", "2i", 0.0786, 0.3751, 0.0875], ["O", "2i", 0.1018, 0.5272, 0.6684], ["O", "2i", 0.086, 0.756, 0.2333], ["O", "2i", 0.1419, 0.9764, 0.8861], ["O", "2i", 0.2484, 0.0153, 0.6361], ["O", "2i", 0.3732, 0.5622, 0.3607], ["O", "2i", 0.4159, 0.0886, 0.1914], ["O", "2i", 0.4577, 0.7441, 0.0768]], "relaxed_in": "r²SCAN+U (U = 1 eV on Cr)", "starting_structure": "a calculated one from the Alexandria database"}, "ground_state": {"method": "r²SCAN+U", "program": "dft", "energy_above_hull_meV_per_atom": 113, "band_gap_eV": 0.56, "magnetic_order": "ferromagnetic", "kind_of_order_is_decided_in_this_method": false}, "notes_on_the_results": {"notes": ["Both edges belong to the majority spin.", "The remaining notes are on the crystal's structure and ground state.", "Another structure of this formula, one from OQMD in space group C2/m, lies 103 meV per atom below the crystal.", "The magnetic order is undecided, since the lowest states are too close to rank with confidence.", "The gap depends on the order: in r²SCAN+U and on the same k-points, another state, with opposed spins and no net moment, has a gap that is 0.05 eV wider."]}, "run_times": {"this_property": ["HSE06 single point with band energies (24 atoms, 30 k-points, bands at 7 k-points, spin-polarised): 90 s on 16 vCPUs (Intel Xeon)."]}}